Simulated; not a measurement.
{"material": "amorphous Sb₂₀Te₈₀", "family": "chalcogenide glasses", "design": {"Ge": 0, "As": 0, "Sb": 20, "Si": 0, "Ga": 0, "chalcogens": {"Te": 100}}, "nominal_atomic_percent": {"Sb": 20, "Te": 80.0}, "method": "One small cell of this glass, which a learned potential quenched from the melt. r²SCAN-D3 in the DFT code relaxed the atoms without spin, in a cell whose volume the potential had set, and HSE06 was run on the result. A gap lies between a cell's highest filled and lowest empty levels at Γ. The gap without tail states leaves about four orbitals per hundred atoms out of each band. The formation energy is from the elements' crystals, with no correction. The quench is many orders of magnitude faster than any real melt's, and the glass has no hydrogen or pores, so a deposited film may be denser or lighter. This composition may crystallise or unmix when it is really melted. In tests r²SCAN-D3 lowered the potential's resting cells by 20 to 75 meV/atom, so the potential's structures are approximate. No glass with Sb and without Ge was compared with measurements. In such selenides this potential has given Sb four Se at 2.72 Å, where measured Ge–Ga–Sb–Se glasses have three at 2.58 Å, so this network may be its artefact.", "check_against_measurements": "None of these values has been checked against measurements.", "atoms_in_the_cell": {"Sb": 16, "Te": 64}, "shows_crystalline_order": false, "formation_energy_ev_per_atom": 0.056, "r2scan_gap_ev": 0.419, "r2scan_gap_without_tail_states_ev": 0.854, "hse06_gap_ev": 0.574, "hse06_gap_without_tail_states_ev": 1.111, "relaxation": {"converged": true, "steps": 36, "energy_change_ev": -3.841, "largest_force_left_ev_per_angstrom": 0.035}, "structure_from_the_learned_potential": {"cubic_cell_side_angstrom": 14.032, "positions_angstrom": {"Sb": [[11.517, 8.502, 11.767], [0.332, 10.529, 2.039], [1.529, 7.232, 6.16], [6.119, 3.223, 1.93], [10.732, 7.217, 6.296], [0.915, 12.342, 12.565], [3.239, 8.267, 0.522], [7.147, 9.587, 2.279], [5.759, 0.527, 10.302], [12.371, 13.167, 6.944], [2.007, 9.348, 10.053], [7.467, 8.627, 6.757], [12.599, 0.201, 2.512], [9.367, 3.044, 5.132], [5.916, 4.626, 6.321], [5.678, 13.151, 2.687]], "Te": [[8.158, 12.016, 3.37], [3.428, 2.4, 1.622], [8.376, 5.728, 4.745], [11.247, 11.518, 10.37], [5.613, 8.663, 4.593], [13.051, 8.888, 7.299], [13.215, 1.928, 9.993], [12.64, 5.481, 5.04], [1.713, 13.017, 1.291], [10.487, 3.661, 1.974], [11.805, 3.318, 6.783], [3.174, 9.193, 7.441], [7.793, 2.821, 7.579], [11.853, 5.942, 13.055], [9.342, 9.276, 13.768], [1.629, 5.953, 1.008], [5.334, 11.047, 0.673], [5.877, 5.163, 13.044], [4.514, 0.794, 12.844], [13.291, 7.865, 3.005], [10.728, 1.142, 8.649], [1.206, 0.029, 4.379], [3.511, 5.8, 4.293], [7.036, 1.088, 0.279], [5.665, 6.854, 1.289], [3.957, 11.335, 11.047], [1.855, 1.442, 11.417], [2.438, 3.202, 4.13], [11.953, 2.487, 12.462], [3.585, 3.239, 7.606], [10.302, 5.67, 8.769], [2.978, 4.123, 11.431], [9.252, 7.888, 10.098], [0.166, 11.548, 5.117], [8.751, 5.316, 13.226], [4.668, 0.275, 6.558], [2.501, 13.359, 8.341], [5.77, 9.238, 11.388], [8.995, 3.262, 11.312], [8.393, 11.178, 11.229], [1.731, 5.326, 8.235], [4.395, 11.991, 4.987], [12.066, 12.786, 12.957], [8.398, 14.006, 11.211], [9.994, 1.037, 1.326], [10.34, 10.983, 7.302], [0.091, 11.909, 9.501], [11.531, 11.541, 1.463], [6.336, 10.958, 8.007], [6.494, 1.757, 4.342], [13.572, 7.359, 9.619], [10.899, 9.125, 3.766], [3.709, 7.272, 11.342], [8.241, 12.835, 7.242], [10.807, 0.018, 4.711], [2.76, 9.36, 3.137], [0.713, 5.784, 12.387], [6.039, 6.689, 8.253], [6.242, 3.4, 10.322], [9.777, 7.355, 1.738], [0.684, 1.16, 7.137], [0.275, 2.236, 0.023], [13.236, 3.245, 2.628], [0.507, 9.579, 13.232]]}}, "structure_relaxed_by_dft": {"cubic_cell_side_angstrom": 14.032, "positions_angstrom": {"Sb": [[11.494, 8.301, 11.803], [0.433, 10.533, 1.748], [1.164, 6.986, 6.205], [6.205, 3.202, 2.284], [10.756, 7.153, 6.287], [0.755, 12.414, 12.077], [3.42, 8.303, 0.441], [6.907, 9.746, 1.553], [5.491, 1.083, 10.516], [12.357, 13.145, 7.066], [2.179, 9.146, 9.968], [7.917, 8.919, 6.358], [12.405, 13.731, 2.864], [9.516, 2.791, 5.22], [6.311, 4.925, 6.072], [5.843, 13.325, 2.655]], "Te": [[8.237, 11.93, 2.745], [3.46, 2.533, 2.063], [8.651, 5.491, 4.501], [10.912, 11.49, 10.587], [5.692, 8.778, 4.066], [12.744, 8.964, 7.506], [13.239, 1.811, 9.935], [12.562, 5.484, 4.801], [1.304, 13.528, 1.125], [10.916, 3.362, 2.457], [11.977, 3.337, 6.644], [3.03, 8.934, 7.266], [7.611, 2.976, 7.624], [11.794, 5.797, 13.175], [9.308, 8.99, 13.655], [1.376, 5.827, 1.689], [4.623, 10.925, 0.411], [5.841, 4.884, 13.501], [4.481, 0.948, 13.171], [13.624, 7.831, 2.66], [10.785, 1.072, 8.564], [2.158, 13.44, 3.79], [3.013, 5.909, 4.32], [6.94, 1.07, 0.47], [5.618, 6.691, 1.595], [4.167, 11.676, 10.645], [1.874, 1.927, 11.391], [2.545, 3.08, 4.677], [11.876, 2.645, 12.421], [3.758, 3.373, 7.557], [10.681, 5.434, 8.54], [2.865, 4.722, 11.466], [9.342, 7.401, 10.207], [0.268, 11.727, 4.823], [8.634, 4.597, 13.749], [4.52, 0.134, 6.722], [2.457, 13.062, 8.305], [6.436, 9.951, 10.868], [8.819, 3.895, 11.069], [8.171, 11.909, 11.801], [1.421, 4.869, 8.073], [4.699, 11.783, 5.164], [12.016, 12.896, 12.916], [8.257, 1.119, 11.114], [10.301, 0.887, 1.275], [9.938, 10.824, 7.773], [13.823, 11.537, 9.572], [11.664, 11.136, 1.247], [6.048, 10.803, 7.55], [6.677, 1.313, 4.454], [13.733, 7.327, 9.513], [11.025, 9.451, 3.722], [4.132, 7.552, 11.407], [7.964, 12.85, 7.628], [10.509, 13.759, 4.965], [2.93, 8.942, 3.506], [0.496, 6.071, 12.992], [6.667, 7.003, 7.967], [5.283, 3.952, 10.045], [9.637, 7.642, 2.006], [0.577, 0.977, 7.292], [0.254, 2.261, 13.793], [13.514, 2.577, 3.019], [0.785, 9.738, 13.006]]}}, "run_times": ["a learned potential's quench at 0.5 K/ps in LAMMPS, 4 melts to a run, 4 runs (400 atoms): 5,866 to 5,927 s each on 4 vCPUs (AMD EPYC).", "a learned potential's quench of 6 small cells in LAMMPS (80 atoms): 299 s on 4 vCPUs (AMD EPYC).", "r²SCAN-D3 relaxation, 6 runs (80 atoms): 331 to 636 s each on 16 vCPUs (AMD EPYC).", "r²SCAN-D3 single point, 6 runs (80 atoms): 13 to 20 s each on 16 vCPUs (AMD EPYC).", "HSE06 single point, 6 runs (80 atoms): 42 to 78 s each on 16 vCPUs (AMD EPYC)."]}